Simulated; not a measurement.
{"formula": "La2NiSi3", "space_group": "P6/mmm", "property": "optical response and colour of a metal", "method": {"name": "r²SCAN", "program": "dft", "known_error": "In our tests on 21 metals, its reflectance near 633 nm missed the measured one by 4 percentage points in the median, but by 19 to 28 in copper, TiN and AuAl₂, and in an earlier test by 38 in VN."}, "notes": ["The spectrum is that of independent particles, without local fields or spin–orbit coupling. The free electrons' damping isn't calculated, but taken as 0.1 eV. The transitions between bands are smeared by 0.1 eV, and their lifetimes, which would smooth peaks and dips, are left out.", "A reflectance is a flat surface's at normal incidence, and the colour is that of its mirror reflection in daylight. They and ε are means over polarisations. The film is free-standing and has that mean ε, and the sunlight is AM1.5G. The sphere is far smaller than the wavelength, and a value for a range is a mean over photon energy.", "r²SCAN misplaces the f levels of La, so the transitions from or to them are unreliable.", "The lowest plasmon is taken as the first energy at which ε₁ rises through zero with an ε₂ under 2, or under 5 if that zero is sharp. The strongest peak of energy loss can lie far higher. Over 8 eV ε₁ often grazes zero, so the plasmon can be many eV wide, and another zero could have counted. Its energy hasn't been tested against measurement."], "values": {"unscreened_plasma_energy_of_free_electrons_eV": 2.79, "least_unscreened_plasma_energy_over_polarisations_eV": 2.64, "polarisation_of_plasmon_and_onset": "none, as they are those of the mean ε", "lowest_plasmon_eV": 14.06, "interband_onset_eV": null, "reflectance_percent": {"450 nm": 44, "550 nm": 49, "633 nm": 47, "650 nm": 46}, "permittivity_at_633_nm": {"ε1": 6.2, "ε2": 17}, "interband_ε2": {"0.5 eV": 20, "0.75 eV": 19, "1 eV": 18, "1.25 eV": 19, "1.5 eV": 26, "2 eV": 17, "3 eV": 13, "5 eV": 9.3}, "colour_CIELAB": {"L*": 75, "a*": -3, "b*": 4, "C*": 5}, "sunlight_absorbed_by_an_opaque_piece_percent": 51, "daylight_through_a_10_nm_film_percent": 25, "width_of_hyperbolic_range_eV": 0.0, "absorption_of_a_small_sphere_in_water_um2_per_um3": {"400 to 700 nm": 14, "700 to 1350 nm": 5.0}, "mean_interband_ε2_from_800_to_2500_nm": 20}, "structure": {"cell": {"a": 8.122, "c": 4.425}, "sites": [["La", "1a", 0, 0, 0], ["La", "3f", 0.5, 0, 0], ["Ni", "2d", "1/3", "2/3", 0.5], ["Si", "6m", 0.171, 0.342, 0.5]], "relaxed_in": "r²SCAN", "starting_structure": "a guess, made by putting other elements into another crystal's structure, and relaxing or resizing it with learned potentials"}, "ground_state": {"method": "r²SCAN", "program": "dft", "energy_above_hull_meV_per_atom": 0, "magnetic_order": "none"}, "notes_on_the_results": {"notes": ["The free electrons' plasma energy is 2.79 eV (2.9 across c and 2.6 along c). The mean ε₁ first rises through zero at 0.59 eV, but with an ε₂ of 23 that is too damped to count as a plasmon. The lowest zero that is sharp, or has little loss, is the plasmon at 14.06 eV.", "Up to 8 eV, the mean ε₂ of the transitions between bands has local peaks of 26 at 1.5 eV and 12 at 4.4 eV. It is already over 1 at 0.3 eV, the lowest energy that is looked at, so no onset is given. A clear window, in which it stays under 1 just above the plasmon, is looked for only where the plasmon lies under 5 eV.", "At 633 nm, depending on the polarisation, it reflects 49% across c and 43% along c, a contrast of 5 points by the unrounded values.", "The absorption of a small sphere of it in water has no strong, clear peak between 0.5 and 5 eV, but rises to 55 μm² per μm³ by 5 eV. The sphere's plasmon needs ε₁ near −3.5 and a small ε₂.", "From 4.33 eV to 5.61 eV, ε₁ is negative for one polarisation and positive for another, and that is the widest of several such stretches. But to count as hyperbolic it has to be larger in size than ε₂ in both, and no such range is 0.05 eV wide. Within that stretch it comes nearest at 4.81 eV, where ε is −2.1 + 10i across c and 2.1 + 10i along c."]}, "run_times": {"this_property": ["r²SCAN single point with independent-particle optics (12 atoms, 270 k-points, 183 bands, k·p interpolation between the k-points): 2.1 min on 4 vCPUs (AMD EPYC)."]}}